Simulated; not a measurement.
{"molecule": "Hf(NEtMe)2", "what": "How bis(ethylmethylamido)hafnium ionises, takes up an electron and breaks into ions, in the gas", "formula": "C6H16HfN2", "ligands": {"NEtMe": "ethylmethylamido"}, "about": "Each species is calculated as one molecule in vacuum, in its lowest form found. Molecules are chosen to fill series, and some have never been made.", "series": ["The ions of M(NEtMe)2, in the gas", "The ions of HfX2, in the gas", "The ions of Hf(NEtMe)ₙ, in the gas", "Ions by the loss of NEtMe from M(NEtMe)2, in the gas", "Ions by the loss of X from HfX2, in the gas", "Ions by the loss of NEtMe from Hf(NEtMe)ₙ, in the gas"], "method": {"program": "PySCF 2.15.1, with density fitting. Our own code converges most of its orbitals, by direct minimisation, moves the atoms, and does some of its sums in a faster order.", "structures": "Relaxed in ωB97X-D3(BJ) and def2-TZVP (def2-SVP on C and H past 12 atoms), with core potentials beyond Kr, and with diffuse s and p functions for an anion. Differences of its forces gave the harmonic vibrations. Hirshfeld's charges and spins rest on spherical, spin-restricted Hartree–Fock atoms in their ground configurations, with fractional fillings.", "search": "A neutral's shapes, conformers and spins were searched with the learned potential OrbMol-v2, and then with DFT. Each ion was relaxed in its likely spins, first in def2-SVP, from the neutral's structure, from forms that the potential proposed and, with up to 8 atoms, from stretched and bent ones. It's the lowest form that any start reached, even if its bonds changed. Other isomers weren't searched for, and may lie lower.", "energies": "Differences of single points on those structures, with all electrons and scalar relativity (X2C), in x2c-TZVPPall with diffuse s, p and d functions (on H, x2c-TZVPall with a diffuse s). Each electronic state is the lowest found in ωB97X-D3(BJ), and the other methods start from it. Open shells are unrestricted, and so is a singlet where that was found to lower it. The main method is ωB97M-V, whose VV10 term is added after convergence, and B2GP-PLYP is a double hybrid. Each species has the spin that is lowest in ωB97M-V, unless all three other functionals put another lower. PBE0, and r²SCAN more so, tend to spread a hole or an extra electron too widely, which makes such ions too stable. An anion counts only if it holds its electron, in ωB97M-V and at its own structure, since the energy of one that doesn't depends on the basis.", "shared_terms": "Every method's value includes the same spin–orbit shift, from two-component X2C with Boettger's screening, in a split-valence basis, with 30% exact and 70% non-collinear Slater exchange, whose spin part is scaled where a transition metal's spin would otherwise change. In tests that scaling itself lowered a state by up to 0.14 eV (2% of an ionisation energy), and which states had it isn't recorded. The shift can also miss much of a degenerate level's lowering, which matters most in small radicals of heavy metals. Adiabatic values and thresholds are for 0 K, with the same unscaled zero-point energies. Vertical ones have none. An affinity is positive where the anion lies below the neutral.", "neutrals_whose_search_was_refined_in_PBE0-D3(BJ)_in_dft": ["NEtMe"]}, "checks_against_measurements": ["On 24 measured vertical ionisation energies of transition metals' compounds (d⁰ and d¹⁰ halides and oxides, metallocenes and two carbonyls), ωB97M-V is off by a mean of 0.22 eV (2.3%), which passes the limit of 5% that was set beforehand, as do its trends. It had no case like this one, so this counts as unchecked.", "On 23 measured adiabatic ionisation energies of transition metals' compounds (small oxides, carbonyls, Cp compounds and three monofluorides), ωB97M-V is off by a mean of 0.22 eV (2.9%), which passes the limit of 5% that was set beforehand, as do its trends. It had no case like this one, so this counts as unchecked.", "On 36 measured adiabatic electron affinities of transition metals' compounds (mostly oxides and carbonyls, with only two halides), ωB97M-V is off by a mean of 0.20 eV (9.8%), which passes the limit of 12% that was set beforehand, as do its trends. It had no case like this one, so this counts as unchecked.", "On 14 measured vertical detachment energies (two thirds of them of metal halides' closed-shell anions), ωB97M-V is off by a mean of 0.13 eV (2.7%), but that is too few to judge. It gave no value for 1 more. Its mean signed error is -2.0%, and its largest is 0.22 eV. Its differences between related molecules are 17% off, and 5 of the 5 that are clearly not zero have the right sign. The other methods' mean errors are PBE0-D3(BJ) 11.1% on 14, r²SCAN-D4 15.0% on 14, B2GP-PLYP-D3(BJ) 5.4% on 14, CCSD(T) 1.2% on 14.", "On 16 measured thresholds of dissociative ionisation (of halomethanes, three hydrides and three carbonyls), ωB97M-V is off by a mean of 0.25 eV (2.1%), which passes the limit of 3% that was set beforehand, as do its trends. It had no case like this one, so this counts as unchecked.", "Vertical affinities and the other thresholds have no check of their own."], "check_of_the_search": "120 of these molecules, of up to 25 atoms, were drawn at random and calculated again from other starts, with twice the search. Of 63 main-group ones, 59 kept their ionisation energies and adiabatic affinity within 0.05 eV (about 0.5% of an ionisation energy), and in 1 a value changed by over 0.2 eV or only one search found the ion. Of 57 with a transition metal, 54 kept their ionisation energies and adiabatic affinity within 0.05 eV (about 0.5% of an ionisation energy), and in none a value changed by over 0.2 eV or only one search found the ion.", "check_in_a_second_code": "Psi4 1.11 repeated ωB97M-V's single points for 56 small molecules drawn at random, from its own first guess and with no search for the electronic state. Of 99 adiabatic ionisation energies and affinities, 88 agree within 0.02 eV (about 0.2% of an ionisation energy, or 1% of an affinity), and 9 differ by over 0.1 eV. In 8 of those Psi4's total energies are the higher, as they would be if it stopped in a higher state. The median difference is 0.3 meV. ", "doubts": ["Some of these results are doubtful; see the notes after them."], "ionisation": {"vertical_ionisation_energy": {"eV": {"ωB97M-V": 6.1, "PBE0-D3(BJ)": 5.81, "r²SCAN-D4": 5.66, "B2GP-PLYP-D3(BJ)": 5.9}, "agreement": "They agree on its sign, and span 0.44 eV (7% of ωB97M-V's).", "of_which_eV": {"spin–orbit": 0.0}}, "adiabatic_ionisation_energy": {"the_ion_is": "rearranged", "eV": {"ωB97M-V": 5.32, "PBE0-D3(BJ)": 5.07, "r²SCAN-D4": 4.83, "B2GP-PLYP-D3(BJ)": 5.25}, "agreement": "They agree on its sign, and span 0.49 eV (9% of ωB97M-V's).", "of_which_eV": {"zero-point": 0.01, "spin–orbit": -0.03}}, "the_ion's_relaxation_from_the_neutral's_structure_in_ωB97M-V_eV": -0.76, "the_orbital_that_is_emptied_in_ωB97M-V": {"percent_on": {"Hf 6s": 60, "Hf 5d": 32, "beyond the free atoms' filled and partly filled shells": 4}, "rms_radius_Å": 1.9, "without_that_electron_it_is_a": "doublet"}, "notes": ["Hf(NEtMe)2⁺ has 2 new Hf–C contacts at a bonding distance (2.64 Å).", "A spectrum is unlikely to show the adiabatic value, since that form is so unlike the neutral, and a barrier may lie between them.", "In the search's def2-SVP, the lowest form with the neutral's bonds is a doublet 0.4 eV higher, which may not be a minimum."]}, "attachment": {"adiabatic_electron_affinity": {"eV": {"ωB97M-V": 0.02, "PBE0-D3(BJ)": 0.16, "r²SCAN-D4": 0.36, "B2GP-PLYP-D3(BJ)": -0.02}, "agreement": "They leave its sign open, as one is within 0.05 eV of zero, and span 0.38 eV.", "of_which_eV": {"zero-point": 0.07, "spin–orbit": 0.06}}, "anion's_vertical_detachment_energy": {"eV": {"ωB97M-V": 0.14, "PBE0-D3(BJ)": 0.31, "r²SCAN-D4": 0.3, "B2GP-PLYP-D3(BJ)": 0.12}, "agreement": "They agree on its sign, and span 0.19 eV (136% of ωB97M-V's).", "of_which_eV": {"spin–orbit": 0.03}}, "the_extra_electron's_orbital_in_the_relaxed_anion_in_ωB97M-V": {"percent_on": {"Hf 5d": 93, "beyond the free atoms' filled and partly filled shells": 5}, "rms_radius_Å": 1.8, "without_that_electron_it_is_a": "singlet"}, "notes": ["At the neutral's structure, Hf(NEtMe)2⁻ isn't bound in these calculations, so no vertical affinity is given."]}, "breaking": {"a_threshold_is": "The least energy that an electron has to bring, for two parts at rest in their lowest forms. An ion can appear later than that, since no barrier or rate of breaking is calculated, and attachment happens only at the molecule's resonances, which aren't calculated either. A negative threshold means that the step gives out energy. To break a bond into neutrals or an ion pair, an electron usually has to excite the molecule first, which can take several eV more than the energy given. Only the breaks that are listed were calculated, and another, such as one within a ligand or the loss of H2 or HX, may need less.", "breaks": [{"parts": [{"species": "Hf(NEtMe)", "name": "(ethylmethylamido)hafnium", "spins": {"Hf(NEtMe)": "doublet", "Hf(NEtMe)⁺": "singlet"}, "in_ωB97M-V_eV": {"adiabatic ionisation energy": 5.82}, "notes": ["The lowest form found of Hf(NEtMe)⁻ doesn't hold its electron in ωB97M-V."]}, {"species": "NEtMe", "name": "ethylmethylaminyl radical", "spins": {"NEtMe": "doublet", "NEtMe⁺": "singlet", "NEtMe⁻": "singlet"}, "in_ωB97M-V_eV": {"adiabatic ionisation energy, to NEtMe⁺ (rearranged)": 5.19, "adiabatic electron affinity": 0.57}, "notes": ["NEtMe⁺ has 1 stretched or broken C–H bond (1.97 Å) and 1 new N–H contact at a bonding distance (1.02 Å).", "In the search's def2-SVP, the lowest form with the neutral's bonds is a triplet 3.6 eV higher, which may not be a minimum."]}], "thresholds": [{"bond dissociation energy at 0 K": "Hf(NEtMe)2 → Hf(NEtMe) + NEtMe", "eV": {"ωB97M-V": 3.77, "PBE0-D3(BJ)": 3.68, "r²SCAN-D4": 3.54, "B2GP-PLYP-D3(BJ)": 3.95}, "agreement": "They agree on its sign, and span 0.41 eV (11% of ωB97M-V's).", "of_which_eV": {"zero-point": -0.13, "spin–orbit": -0.13}}, {"dissociative ionisation": "e⁻ + Hf(NEtMe)2 → Hf(NEtMe)⁺ + NEtMe + 2 e⁻", "eV": {"ωB97M-V": 9.59, "PBE0-D3(BJ)": 9.49, "r²SCAN-D4": 9.32, "B2GP-PLYP-D3(BJ)": 9.69}, "agreement": "They agree on its sign, and span 0.37 eV (4% of ωB97M-V's).", "of_which_eV": {"zero-point": -0.11, "spin–orbit": -0.04}, "dissociation_energy_of_Hf(NEtMe)2⁺_into_these_in_ωB97M-V_eV": 4.27}, {"dissociative ionisation": "e⁻ + Hf(NEtMe)2 → Hf(NEtMe) + NEtMe⁺ (rearranged) + 2 e⁻", "eV": {"ωB97M-V": 8.96, "PBE0-D3(BJ)": 8.96, "r²SCAN-D4": 8.9, "B2GP-PLYP-D3(BJ)": 9.12}, "agreement": "They agree on its sign, and span 0.22 eV (2% of ωB97M-V's).", "of_which_eV": {"zero-point": 0.0, "spin–orbit": -0.13}, "dissociation_energy_of_Hf(NEtMe)2⁺_into_these_in_ωB97M-V_eV": 3.64}, {"dissociative attachment": "e⁻ + Hf(NEtMe)2 → Hf(NEtMe) + NEtMe⁻", "eV": {"ωB97M-V": 3.21, "PBE0-D3(BJ)": 3.19, "r²SCAN-D4": 3.03, "B2GP-PLYP-D3(BJ)": 3.38}, "agreement": "They agree on its sign, and span 0.35 eV (11% of ωB97M-V's).", "of_which_eV": {"zero-point": -0.21, "spin–orbit": -0.13}, "dissociation_energy_of_Hf(NEtMe)2⁻_into_these_in_ωB97M-V_eV": 3.22}, {"ion pair": "e⁻ + Hf(NEtMe)2 → Hf(NEtMe)⁺ + NEtMe⁻ + e⁻", "eV": {"ωB97M-V": 9.03, "PBE0-D3(BJ)": 9.0, "r²SCAN-D4": 8.82, "B2GP-PLYP-D3(BJ)": 9.12}, "agreement": "They agree on its sign, and span 0.30 eV (3% of ωB97M-V's).", "of_which_eV": {"zero-point": -0.19, "spin–orbit": -0.04}}]}], "notes": ["In ωB97M-V the lowest dissociative ionisation here is e⁻ + Hf(NEtMe)2 → Hf(NEtMe) + NEtMe⁺ (rearranged) + 2 e⁻, at 8.96 eV. It's the lowest in the other methods too.", "Of the thresholds given, the lowest whose ion keeps its own bonds is e⁻ + Hf(NEtMe)2 → Hf(NEtMe)⁺ + NEtMe + 2 e⁻, at 9.59 eV."]}, "structures": [{"species": "Hf(NEtMe)2", "spin": "singlet", "spins_relaxed": ["singlet", "triplet"], "starts_relaxed": {"by the learned potential": 78, "by DFT": 6}, "in_ωB97X-D3(BJ)": {"parts": [{"part": "Hf", "count": 1, "Hirshfeld_charge_e": 0.31}, {"part": "NEtMe", "count": 2, "distances_Å": {"Hf–N": 2.038}, "Hirshfeld_charge_e": -0.16}], "angles_degrees": {"N–Hf–N": [127]}, "zero_point_energy_eV": 6.025, "atoms_Å": "Hf 0.000 0.000 0.000; C 4.134 -0.153 0.308; C 2.993 0.835 0.552; N 1.872 0.707 -0.387; C 2.229 1.180 -1.732; H 4.921 -0.029 1.069; H 4.601 -0.006 -0.678; H 3.762 -1.189 0.357; H 2.605 0.686 1.575; H 3.379 1.872 0.522; H 1.353 1.138 -2.406; H 3.020 0.568 -2.197; H 2.570 2.231 -1.705; C -0.406 0.126 4.127; C 0.033 -0.853 3.038; N -0.700 -0.720 1.774; C -2.085 -1.200 1.891; H -1.457 -0.025 4.416; H -0.296 1.164 3.776; H 0.209 -0.003 5.032; H -0.059 -1.894 3.406; H 1.107 -0.700 2.832; H -2.680 -0.595 2.596; H -2.599 -1.152 0.914; H -2.112 -2.254 2.224"}}, {"species": "Hf(NEtMe)2⁺", "spin": "doublet", "⟨S²⟩_in_ωB97M-V": 0.75, "starts_relaxed": {"by the learned potential": 30, "by DFT": 2}, "in_ωB97X-D3(BJ)": {"parts": [{"part": "Hf", "count": 1, "Hirshfeld_charge_e": 0.67, "Hirshfeld_spin": 0.89}, {"part": "NEtMe", "count": 2, "distances_Å": {"Hf–N": 1.971}, "Hirshfeld_charge_e": 0.16, "Hirshfeld_spin": 0.06}], "angles_degrees": {"N–Hf–N": [114]}, "zero_point_energy_eV": 6.035, "atoms_Å": "Hf 0.000 0.000 0.000; C 0.579 -0.560 -2.512; C 1.659 0.481 -2.188; N 1.529 0.948 -0.805; C 2.518 1.940 -0.416; H -0.453 -0.144 -2.442; H 0.668 -1.480 -1.887; H 0.661 -0.921 -3.546; H 1.562 1.326 -2.891; H 2.652 0.026 -2.349; H 2.360 2.244 0.628; H 2.444 2.840 -1.050; H 3.540 1.535 -0.505; C -2.021 -1.203 1.196; C -1.508 -0.298 2.325; N -0.354 0.487 1.877; C 0.193 1.373 2.891; H -2.886 -1.800 1.515; H -1.264 -1.956 0.873; H -2.389 -0.624 0.316; H -1.233 -0.928 3.189; H -2.327 0.369 2.646; H -0.563 2.105 3.225; H 1.051 1.928 2.487; H 0.536 0.802 3.770"}}, {"species": "Hf(NEtMe)2⁻", "spin": "doublet", "⟨S²⟩_in_ωB97M-V": 0.76, "spins_relaxed": ["doublet", "quartet"], "starts_relaxed": {"by the learned potential": 60, "by DFT": 6}, "in_ωB97X-D3(BJ)": {"parts": [{"part": "Hf", "count": 1, "Hirshfeld_charge_e": -0.16, "Hirshfeld_spin": 0.95}, {"part": "NEtMe", "count": 2, "distances_Å": {"Hf–N": 2.108}, "Hirshfeld_charge_e": -0.42, "Hirshfeld_spin": 0.02}], "angles_degrees": {"N–Hf–N": [133]}, "zero_point_energy_eV": 5.958, "atoms_Å": "Hf 0.000 0.000 0.000; C 4.177 0.536 -0.467; C 2.955 1.189 0.193; N 1.722 1.080 -0.557; C 1.735 1.866 -1.777; H 5.067 0.617 0.183; H 4.425 1.010 -1.431; H 3.974 -0.530 -0.656; H 2.805 0.711 1.177; H 3.193 2.259 0.403; H 0.742 1.827 -2.262; H 2.468 1.509 -2.530; H 1.961 2.938 -1.577; C 0.666 0.863 3.304; C -0.643 0.087 3.205; N -0.939 -0.345 1.859; C -2.162 -1.128 1.833; H 0.659 1.736 2.630; H 1.518 0.226 3.017; H 0.835 1.221 4.335; H -1.469 0.722 3.601; H -0.590 -0.787 3.894; H -3.042 -0.551 2.194; H -2.395 -1.454 0.801; H -2.087 -2.046 2.456"}}], "notes_on_the_results": {"doubts": ["Hf(NEtMe)2⁻ holds its electron so weakly that more diffuse functions might bind it markedly more."]}, "run_times": ["search over shapes, conformers and spins, with the learned potential OrbMol-v2, 2 runs (13 to 25 atoms): 35 to 200 s each on 4 vCPUs (AMD EPYC).", "ωB97X-D3(BJ) relaxations of a neutral species, with its vibrations, and its single points in four functionals and with spin–orbit coupling, and its ions at that structure, its Hartree–Fock orbitals and its dipole in small fields, in PySCF (25 atoms): 1,938 s on 16 vCPUs (AMD EPYC).", "search over the ions' shapes, conformers and spins, with the learned potential OrbMol-v2, 3 runs (12 to 25 atoms): 49 to 230 s each on 4 vCPUs (AMD EPYC).", "ωB97X-D3(BJ) relaxations of a cation, with its vibrations, and its single points in four functionals and with spin–orbit coupling, in PySCF (25 atoms): 1,353 s on 16 vCPUs (AMD EPYC).", "ωB97X-D3(BJ) relaxations of an anion, with its vibrations, and its single points in four functionals and with spin–orbit coupling, in PySCF (25 atoms): 2,728 s on 16 vCPUs (AMD EPYC).", "ωB97X-D3(BJ) relaxations of a neutral species, with its vibrations, and its single points in four functionals and with spin–orbit coupling, and its ions at that structure, its Hartree–Fock orbitals and its dipole in small fields, in PySCF (13 atoms): 1,077 s on 8 vCPUs (Intel Xeon).", "ωB97X-D3(BJ) relaxations of a cation, with its vibrations, and its single points in four functionals and with spin–orbit coupling, in PySCF (13 atoms): 890 s on 8 vCPUs (AMD EPYC).", "ωB97X-D3(BJ) relaxations of an anion, in PySCF (13 atoms): 1,202 s on 8 vCPUs (AMD EPYC).", "ωB97X-D3(BJ) relaxations of a neutral species, with its vibrations, and its single points in four functionals and with spin–orbit coupling, and its ions at that structure, its Hartree–Fock orbitals and its dipole in small fields, in PySCF (12 atoms): 809 s on 4 vCPUs (AMD EPYC).", "ωB97X-D3(BJ) relaxations of a cation, with its vibrations, and its single points in four functionals and with spin–orbit coupling, in PySCF (12 atoms): 528 s on 4 vCPUs (AMD EPYC).", "ωB97X-D3(BJ) relaxations of an anion, with its vibrations, and its single points in four functionals and with spin–orbit coupling, in PySCF (12 atoms): 595 s on 4 vCPUs (AMD EPYC)."]}